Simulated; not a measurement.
{"formula": "ScNb2Ga2", "space_group": "P4/mbm", "property": "magnetic moments under pressure", "method": {"name": "r²SCAN, from cells of slightly less and more volume with the shape and atoms relaxed, at 0 K", "program": "dft", "known_error": "In our tests of r²SCAN on three strongly magnetic metals, the net moment's fall with pressure was within 12% of the measured one in two of them, but three times too small in YFe₂, and in 29 crystals whose d ln m/d ln V was 1 or more, another meta-GGA found no magnetic order in half, and typically differed by a factor of two in the rest."}, "caution": "The crystal's structure or ground state is in some doubt; see the notes after the results.", "structure": {"cell": {"a": 7.09, "c": 3.506}, "sites": [["Sc", "2a", 0, 0, 0], ["Nb", "4h", 0.1717, 0.6717, 0.5], ["Ga", "4g", 0.3742, 0.8742, 0]], "relaxed_in": "r²SCAN", "starting_structure": "a calculated one from the Alexandria database"}, "values": {"log_moment_slope_with_log_volume": 1.51, "hydrostatic_bulk_modulus_GPa": 139}, "ground_state": {"method": "r²SCAN", "program": "dft", "energy_above_hull_meV_per_atom": 113, "magnetic_order": "ferromagnetic"}, "notes_on_the_results": {"notes": ["With 2% less and more volume (steps of 0.02 in ln V), and the shape and atoms relaxed, in the same magnetic order, the pressure changes by +2.90 and −2.67 GPa, which is a bulk modulus of 139 GPa. Each 1% of volume changes a by 0.33% and c by 0.34%.", "The integral of the spin density's size, which is 0.17 μB per atom, changes by −3.12% when squeezed and by +2.92% when stretched, so d ln m/d ln V is 1.51. The net moment changes by −0.023 and +0.021 μB per formula unit.", "The remaining notes are on the crystal's structure and ground state.", "DFT often gives a metal weak moments that the real one lacks, so this one's may not be real."]}, "run_times": {"this_property": ["r²SCAN relaxation in a fixed cell, 5 runs (10 atoms, 504 k-points, spin-polarised): from 15 s (1 step) to 41 s (2 steps) on 16 vCPUs (Intel Xeon), summing to 2.5 min."]}}